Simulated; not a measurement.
{"material": "amorphous SiO₂/largely crystalline HfO₂ with an oxide layer of 75% Yb and 25% Ba", "family": "dipole layers between amorphous silica and largely crystalline hafnia", "design": {"dopant": "Ba", "codopant": "Yb", "share": 75}, "added_cations_1e14_per_cm2": {"Ba": 1.81, "Yb": 5.44}, "method": "Learned potentials made this structure. NEP89 quenched the two films, and PET-MAD relaxed them, and then, with every mass set to 25 u, melted the middle of the stack at 5000 K, held it at 3200 K for 4.5 ps, cooled it to 1400 K in 9 ps and then to 100 K, and relaxed it. r²SCAN in VASP at 420 eV (PAW, Γ point, dipole correction) then relaxed it for up to 12 steps, towards 0.12 eV/Å. Atoms tagged 0 stayed where the potentials put them, and those tagged 2 moved as one body. A threshold shift is the vacuum step of a blank, which is the same stack with a layer of HfO₂, less this stack's. The learned potential is poor for open 4f shells, so it melted Lu in place of Yb, and only the DFT relaxation tells the two apart. There Yb is trivalent, with its 4f electrons held in the core, so their levels are left out of the gap. Our DFT code has no PAW file of Eu, Gd or Yb with 4f in the core, so VASP calculated these cells. The undoped ones are our DFT code's.", "check_against_measurements": "This method missed its check: for six elements, differences between mean shifts were 0.32 V off, where 0.25 was allowed and predicting no change gives 0.44. That supports a large change's direction, and not its size. The other quantities are unchecked. No measured shift was compared for Ba. No measured shift was compared for Yb.", "limits": "There is no silicon channel, gate metal or fixed charge, and the layer was put at the interface by hand. The potentials have no explicit long-range electrostatics. PET-MAD's energies favour large dipoles more than r²SCAN's do, so it probably exaggerates differences between layers. The slab's free faces can set its gap. The melt's height is fixed by an assumed volume for each oxide, which the added thickness mostly repeats.", "note": "This is one small glass. Its step scatters from glass to glass by 0.6 to 1.2 V, depending on the layer, so only the mean of many is a prediction. A state's shares are of its weight inside VASP's PAW spheres, and another division would give other shares.", "zero_of_the_shifts": "The blank only adds HfO₂ to HfO₂, which should shift nothing, yet its vacuum step lies 0.26 ± 0.05 V from that of the stack with no layer, for an unknown cause. So the zero of these shifts is unsure by about that much, and those from the blank were mostly more negative than the measured ones.", "threshold_shift_of_all_cells_V": {"mean": -0.688, "standard_error": 0.084, "cells": 128, "mean_from_the_stack_with_no_layer": -0.423}, "r2SCAN": {"vacuum_step_hafnia_less_silica_eV": -0.024, "slab_gap_eV": 3.82, "highest_filled_state_shares": {"O": 0.93, "Si": 0.0, "Hf": 0.07, "Yb": 0.0, "Ba": 0.0}, "lowest_empty_state_shares": {"O": 0.4, "Si": 0.15, "Hf": 0.08, "Yb": 0.32, "Ba": 0.04}, "threshold_shift_V": -1.535, "largest_force_left_eV_per_angstrom": 0.31, "dopants": {"Ba": {"effective_coordination_number": 5.32, "oxygen_bond_angstrom": 2.674, "share_of_its_oxygens_on_Si": 0.45, "share_of_its_oxygens_on_Hf": 0.55}, "Yb": {"effective_coordination_number": 4.89, "oxygen_bond_angstrom": 2.178, "share_of_its_oxygens_on_Si": 0.65, "share_of_its_oxygens_on_Hf": 0.35}}, "Si_O_Si_bridges": 41, "oxygens_on_one_Si": 14, "O_O_bonds": 0}, "structure_from_the_learned_potentials": {"cell_angstrom": [10.5, 10.5, 29.0], "elements": "O O Si O O O O Si Si O O Si O O O Si O O Si Si Si O O Si O O O Si O O Si Si O O O O O Si Si O O O Si Si O O Si O O Si O O O O O O O O O Si O Si Si O O O O Si Si O O Si O Hf O Hf O Hf Hf O O Hf Hf O O O O Hf O O O O O O O Hf O Hf O Hf O Hf O O Hf O O Hf O O O Hf O Hf O O O O O Hf O O O Hf O O O O Hf Hf O Hf Hf Hf O O O Hf O O O O O Hf O Yb Yb Yb O O Ba Yb Yb O O O Yb O O O O O Ba", "tags": "0111010001010011100100100000110011000100101011101110101000011010111101111122111211212222112221121111121221112222222211111211121212211212222112221111111111111111111", "positions_angstrom": [[2.293, 9.936, 7.14], [5.858, 0.49, 10.898], [5.038, 9.776, 15.693], [2.632, 5.622, 10.466], [10.026, 10.475, 7.345], [10.006, 4.832, 11.507], [7.614, 9.796, 6.036], [3.198, 8.731, 6.546], [0.568, 2.601, 8.613], [3.943, 4.663, 12.57], [9.346, 1.275, 5.248], [1.577, 1.71, 12.825], [1.461, 1.271, 8.621], [9.196, 4.045, 5.38], [5.805, 4.817, 10.628], [6.557, 5.951, 9.736], [2.142, 0.83, 11.481], [6.15, 9.936, 8.192], [1.002, 10.329, 8.04], [5.279, 7.083, 14.13], [3.392, 6.002, 7.422], [3.493, 7.612, 7.698], [8.806, 7.182, 11.713], [0.441, 7.893, 5.745], [5.853, 1.203, 6.23], [0.282, 7.858, 7.387], [1.754, 5.787, 7.488], [6.083, 5.442, 6.687], [6.472, 7.389, 10.537], [5.564, 2.628, 12.45], [0.398, 6.431, 8.197], [9.341, 2.633, 6.169], [8.12, 5.495, 9.823], [3.802, 3.167, 10.483], [2.081, 8.043, 5.474], [0.166, 2.857, 7.071], [4.703, 9.292, 6.064], [2.962, 4.309, 9.651], [6.062, 10.117, 6.576], [10.09, 9.16, 5.164], [3.318, 9.175, 11.382], [6.029, 2.026, 8.691], [2.788, 8.415, 12.784], [9.2, 10.286, 5.94], [1.332, 9.555, 9.507], [1.56, 3.727, 9.136], [2.602, 10.214, 10.305], [9.614, 5.577, 7.602], [0.896, 3.003, 12.088], [4.872, 3.827, 11.556], [9.913, 2.654, 9.764], [6.267, 6.156, 8.13], [1.463, 7.54, 12.55], [4.55, 5.86, 6.221], [3.846, 0.257, 9.399], [10.116, 6.56, 5.234], [7.469, 5.895, 5.914], [5.995, 3.833, 6.691], [8.076, 2.392, 7.149], [5.502, 0.545, 9.322], [3.567, 9.796, 16.472], [9.087, 5.544, 6.025], [9.926, 3.16, 11.323], [3.85, 4.76, 8.392], [2.593, 9.631, 13.822], [5.265, 5.652, 14.849], [6.649, 7.142, 13.204], [9.345, 6.065, 10.665], [6.465, 2.39, 7.173], [8.758, 2.407, 12.048], [0.069, 6.637, 9.758], [7.275, 7.879, 11.879], [6.659, 2.942, 16.476], [8.416, 0.426, 19.748], [4.765, 0.552, 21.826], [8.257, 1.814, 23.405], [1.604, 7.354, 17.655], [1.222, 6.056, 19.719], [3.096, 3.508, 18.416], [6.503, 2.965, 23.834], [6.52, 4.589, 20.165], [7.827, 1.268, 16.511], [10.003, 4.399, 22.303], [9.938, 1.832, 19.887], [4.764, 5.802, 21.821], [10.01, 0.523, 23.779], [1.253, 0.557, 21.822], [4.759, 7.061, 23.402], [9.552, 2.285, 16.86], [8.323, 4.519, 18.222], [10.012, 8.214, 23.832], [8.26, 8.53, 22.019], [4.762, 8.528, 22.014], [6.76, 9.778, 20.042], [5.405, 8.228, 15.275], [4.758, 1.814, 23.405], [7.52, 1.847, 18.707], [4.802, 6.23, 19.718], [8.051, 7.336, 17.711], [6.252, 3.38, 18.47], [4.828, 4.972, 18.182], [1.254, 1.814, 23.404], [2.946, 7.197, 19.822], [1.254, 3.281, 22.013], [1.256, 7.065, 23.399], [2.828, 9.908, 20.037], [1.032, 4.717, 18.171], [10.052, 3.261, 18.527], [6.513, 0.523, 23.777], [4.756, 3.276, 22.01], [3.006, 5.772, 23.764], [10.01, 9.651, 22.306], [8.252, 5.807, 21.822], [3.005, 4.395, 22.3], [8.254, 3.28, 22.015], [1.248, 5.805, 21.819], [4.616, 2.334, 18.689], [2.948, 4.654, 20.123], [6.626, 7.134, 19.822], [10.03, 8.158, 17.377], [7.985, 0.863, 14.621], [3.007, 8.212, 23.83], [1.564, 2.202, 18.616], [6.711, 8.71, 18.354], [10.006, 4.678, 20.213], [6.507, 5.772, 23.778], [4.819, 7.98, 18.258], [6.507, 8.213, 23.836], [2.95, 8.751, 18.395], [6.512, 9.647, 22.308], [8.265, 0.556, 21.824], [1.144, 0.529, 19.688], [8.307, 5.972, 19.634], [6.505, 4.398, 22.305], [2.904, 3.891, 16.497], [10.004, 2.966, 23.832], [3.007, 0.522, 23.773], [8.258, 7.062, 23.406], [3.006, 2.963, 23.83], [10.038, 7.126, 19.341], [10.079, 9.798, 20.197], [1.259, 8.531, 22.008], [10.003, 5.773, 23.774], [3.01, 9.647, 22.305], [0.029, 9.222, 15.737], [1.608, 0.017, 15.68], [1.824, 5.434, 12.341], [4.251, 0.702, 12.565], [4.011, 7.43, 13.184], [1.244, 9.953, 17.923], [7.764, 5.337, 15.825], [1.452, 5.672, 16.29], [3.862, 4.012, 14.623], [7.585, 9.41, 12.199], [5.166, 0.192, 14.344], [6.179, 10.17, 16.805], [7.294, 1.103, 12.668], [10.044, 6.554, 16.128], [2.099, 5.173, 14.386], [8.541, 9.927, 17.892], [2.957, 2.135, 13.572], [0.636, 0.956, 13.854], [9.962, 9.159, 13.344]]}, "structure_after_r2SCAN": {"cell_angstrom": [10.5, 10.5, 29.0], "elements": "O O Si O O O O Si Si O O Si O O O Si O O Si Si Si O O Si O O O Si O O Si Si O O O O O Si Si O O O Si Si O O Si O O Si O O O O O O O O O Si O Si Si O O O O Si Si O O Si O Hf O Hf O Hf Hf O O Hf Hf O O O O Hf O O O O O O O Hf O Hf O Hf O Hf O O Hf O O Hf O O O Hf O Hf O O O O O Hf O O O Hf O O O O Hf Hf O Hf Hf Hf O O O Hf O O O O O Hf O Yb Yb Yb O O Ba Yb Yb O O O Yb O O O O O Ba", "tags": "0111010001010011100100100000110011000100101011101110101000011010111101111122111211212222112221121111121221112222222211111211121212211212222112221111111111111111111", "positions_angstrom": [[2.293, 9.936, 7.14], [5.911, 0.487, 10.881], [5.464, 9.799, 15.555], [2.63, 5.615, 10.432], [10.026, 10.475, 7.345], [10.05, 4.819, 11.524], [7.614, 9.796, 6.036], [3.198, 8.731, 6.546], [0.568, 2.601, 8.613], [4.094, 4.752, 12.436], [9.346, 1.275, 5.248], [1.695, 1.689, 12.754], [1.461, 1.271, 8.621], [9.196, 4.045, 5.38], [5.912, 4.757, 10.517], [6.637, 5.946, 9.708], [2.196, 0.769, 11.428], [6.15, 9.936, 8.192], [1.002, 10.329, 8.04], [5.52, 7.053, 14.049], [3.392, 6.002, 7.422], [3.493, 7.612, 7.698], [8.943, 7.233, 11.644], [0.441, 7.893, 5.745], [5.853, 1.203, 6.23], [0.282, 7.858, 7.387], [1.754, 5.787, 7.488], [6.083, 5.442, 6.687], [6.568, 7.388, 10.491], [5.635, 2.675, 12.447], [0.398, 6.431, 8.197], [9.341, 2.633, 6.169], [8.202, 5.494, 9.798], [3.85, 3.154, 10.444], [2.081, 8.043, 5.474], [0.166, 2.857, 7.071], [4.703, 9.292, 6.064], [2.969, 4.291, 9.645], [6.062, 10.117, 6.576], [10.09, 9.16, 5.164], [3.389, 9.1, 11.285], [6.029, 2.026, 8.691], [2.991, 8.401, 12.756], [9.2, 10.286, 5.94], [1.353, 9.535, 9.482], [1.568, 3.72, 9.12], [2.65, 10.168, 10.266], [9.614, 5.577, 7.602], [0.962, 2.961, 12.029], [4.968, 3.824, 11.466], [9.918, 2.65, 9.771], [6.267, 6.156, 8.13], [1.655, 7.522, 12.664], [4.55, 5.86, 6.221], [3.878, 0.247, 9.363], [10.116, 6.56, 5.234], [7.469, 5.895, 5.914], [5.995, 3.833, 6.691], [8.076, 2.392, 7.149], [5.525, 0.542, 9.318], [3.999, 9.834, 16.321], [9.087, 5.544, 6.025], [9.964, 3.145, 11.338], [3.85, 4.76, 8.392], [2.937, 9.692, 13.724], [5.46, 5.624, 14.753], [6.862, 7.048, 13.1], [9.419, 6.049, 10.658], [6.465, 2.39, 7.173], [8.793, 2.44, 12.11], [0.14, 6.614, 9.757], [7.405, 7.88, 11.811], [7.313, 2.816, 16.228], [8.99, 0.291, 19.505], [5.354, 0.414, 21.546], [8.846, 1.676, 23.125], [2.113, 7.261, 17.433], [1.77, 5.927, 19.479], [3.7, 3.381, 18.175], [7.092, 2.827, 23.554], [7.161, 4.433, 19.892], [8.394, 1.1, 16.349], [10.592, 4.262, 22.023], [10.513, 1.697, 19.626], [5.353, 5.664, 21.541], [10.599, 0.386, 23.5], [1.842, 0.419, 21.542], [5.348, 6.924, 23.122], [10.215, 1.972, 16.666], [8.93, 4.387, 17.927], [10.601, 8.077, 23.552], [8.849, 8.392, 21.739], [5.35, 8.391, 21.734], [7.338, 9.646, 19.8], [5.761, 8.247, 15.11], [5.346, 1.676, 23.125], [8.096, 1.724, 18.472], [5.336, 6.128, 19.461], [8.56, 7.231, 17.452], [6.85, 3.264, 18.196], [5.433, 4.853, 17.95], [1.843, 1.677, 23.124], [3.484, 7.074, 19.559], [1.842, 3.143, 21.733], [1.845, 6.927, 23.119], [3.388, 9.787, 19.781], [1.587, 4.58, 17.943], [10.63, 3.117, 18.276], [7.102, 0.386, 23.497], [5.345, 3.138, 21.73], [3.595, 5.634, 23.485], [10.598, 9.514, 22.026], [8.841, 5.67, 21.542], [3.594, 4.257, 22.02], [8.843, 3.142, 21.735], [1.837, 5.667, 21.539], [5.22, 2.213, 18.386], [3.531, 4.543, 19.854], [7.172, 6.992, 19.542], [10.523, 8.02, 17.19], [8.412, 0.584, 14.468], [3.596, 8.074, 23.551], [2.167, 2.068, 18.374], [7.221, 8.596, 18.128], [10.573, 4.527, 19.946], [7.096, 5.634, 23.498], [5.335, 7.878, 18.016], [7.096, 8.076, 23.556], [3.468, 8.64, 18.155], [7.101, 9.509, 22.028], [8.854, 0.419, 21.544], [1.707, 0.42, 19.457], [8.85, 5.809, 19.384], [7.094, 4.261, 22.025], [3.448, 3.789, 16.29], [10.593, 2.828, 23.552], [3.596, 0.385, 23.493], [8.847, 6.924, 23.126], [3.595, 2.826, 23.55], [10.574, 6.972, 19.102], [10.644, 9.675, 19.935], [1.848, 8.394, 21.728], [10.592, 5.635, 23.495], [3.599, 9.51, 22.026], [0.47, 9.124, 15.564], [1.914, 0.076, 15.635], [1.922, 5.42, 12.333], [4.354, 0.619, 12.506], [4.237, 7.445, 13.133], [1.722, 9.822, 17.735], [8.197, 5.315, 15.58], [1.948, 5.571, 16.1], [4.226, 3.857, 14.377], [7.65, 9.415, 12.139], [5.542, 0.258, 14.202], [6.658, 10.128, 16.627], [7.372, 1.03, 12.734], [10.542, 6.427, 15.933], [2.312, 4.837, 14.226], [9.045, 9.801, 17.65], [3.111, 2.095, 13.434], [0.825, 0.925, 13.824], [10.097, 9.222, 13.286]]}, "run_times": ["melt and quench of 2 cells with the learned potential PET-MAD, 64 runs (163 atoms): 3,443 to 9,035 s each on 4 vCPUs (AMD EPYC, Intel Xeon).", "r²SCAN relaxation in VASP, 128 runs (163 atoms): 1,469 to 5,126 s each on 16 vCPUs (AMD EPYC, Intel Xeon).", "HSE06 single point in VASP, 4 runs (163 atoms): 1,320 to 2,649 s each on 16 vCPUs (AMD EPYC, Intel Xeon)."]}